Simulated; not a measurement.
{"formula": "Cs2PuB2O7", "space_group": "C2/c", "property": "Bader charges", "method": {"name": "r²SCAN+U (U = 1 eV on Pu), with Bader's analysis of the density", "program": "our DFT code", "known_error": "In our tests on over 100 crystals, our DFT code's and VASP's mean charges of an element differed by 0.01 e in the median, and by about 0.3 e at most, in perchlorates, where our DFT code's match a calculation with all the electrons."}, "notes": ["Sites are numbered by element in the order of the structure's list, and are given only where an element's atoms differ by 0.05 e or more.", "A Bader charge is not an oxidation state: in a salt it's usually smaller, and in an alloy it also counts how the atoms share the space.", "Our own script averages the atoms' charges, and gives any maximum of the density on a bond between two like atoms of a non-metal or metalloid to those atoms.", "The values leave out spin–orbit coupling.", "The remaining notes are on the crystal's structure and ground state.", "With spin–orbit coupling a gap in r²SCAN+U is usually too narrow, so it needn't be nearer the real one than the gap without.", "r²SCAN+U can choose the wrong magnetic order, or give one to a crystal that really has none."], "caution": "The crystal's structure or ground state is in some doubt; see the notes after the results.", "values": {"mean_charges_e": {"Cs": 0.9, "Pu": 2.79, "B": 2.41, "O": -1.34}, "charges_of_unlike_sites_e": {"O1": -1.65, "O2": -1.49, "O3": -1.48, "O4": -0.91}, "mean_basin_volumes_Å3": {"Cs": 35.7, "Pu": 14.3, "B": 1.8, "O": 17.0}}, "structure": {"cell": {"a": 13.19, "b": 5.325, "c": 13.329, "beta": 117.09}, "sites": [["Cs", "8f", 0.1004, 0.2166, 0.6506], ["Pu", "4c", 0.25, 0.25, 0], ["B", "8f", 0.0865, 0.2571, 0.3533], ["O", "4e", 0, 0.1692, 0.25], ["O", "8f", 0.119, 0.4993, 0.8667], ["O", "8f", 0.1317, 0.0787, 0.4353], ["O", "8f", 0.1888, 0.3153, 0.0931]], "relaxed_in": "r²SCAN+U (U = 1 eV on Pu)", "starting_structure": "a guess, made by putting other elements into another crystal's structure, and relaxing or resizing it with learned potentials"}, "ground_state": {"method": "r²SCAN+U", "program": "our DFT code", "energy_above_hull_meV_per_atom": 0, "magnetic_order": "ferromagnetic", "kind_of_order_is_decided_in_this_method": false}, "notes_on_the_results": {"notes": ["The remaining notes are on the crystal's structure and ground state.", "The ground state's moments on plutonium are the spins alone, without the orbital moments that spin–orbit coupling brings. The real moments on plutonium, and their order, may be quite different, or they may vanish.", "The magnetic order is undecided, since the lowest states are too close to rank with confidence."]}, "run_times": {"this_property": ["Our DFT code, r²SCAN+U single point with Bader charges (24 atoms, 192 k-points, spin-polarised): 1.8 min on 16 vCPUs (Intel Xeon)."]}}